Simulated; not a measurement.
{"formula": "MgSiN2", "space_group": "Pna2_1", "property": "surface energy and band edges", "of": {"face": "(1 1 0)", "terminations": ["half a plane of Mg, with N at 0.23 Å beneath it as cut", "half a plane of Mg, with MgN at 0.67 Å beneath it as cut"]}, "method": {"name": "r²SCAN on a slab", "program": "dft"}, "notes": ["The cut leaves half of one plane on each side, and a face that ends in a whole plane can have very different values.", "The cut breaks 12.0 Mg–N (2.07 to 2.12 Å) and 4.8 Si–N (1.76 Å) bonds per nm², for the two new faces together.", "The slab's two sides differ, so its energy and stress are their means, and any pair of numbers is in the order of the terminations.", "The slab is bare and stoichiometric. A learned potential (PET-OMat) chose its cut.", "The remaining notes are on the crystal's structure and ground state.", "The gap in r²SCAN is typically 20 to 30% too narrow, by our tests."], "caution": "Some of these results are doubtful; see the notes after them.", "values": {"mean_surface_energy_J_per_m2": null, "ionisation_energy_eV": null, "electron_affinity_eV": null}, "structure": {"cell": {"a": 5.271, "b": 6.454, "c": 4.985}, "sites": [["Mg", "4a", 0.0846, 0.1228, 0], ["Si", "4a", 0.0701, 0.6255, 0.0124], ["N", "4a", 0.0484, 0.5953, 0.3594], ["N", "4a", 0.1094, 0.1557, 0.423]], "relaxed_in": "r²SCAN", "starting_structure": "a calculated one from the Materials Project", "slab": {"atoms": 160, "thickness_A": 20.4, "surface_cell": {"a": 8.33, "b": 9.97, "gamma": 90.0}}}, "ground_state": {"method": "r²SCAN", "program": "dft", "energy_above_hull_meV_per_atom": 0, "magnetic_order": "none"}, "notes_on_the_results": {"notes": ["As cut, the slab has an electric field inside, from a polar cut or from charge that passes between its sides, and it wasn't relaxed. Another termination of this face needn't have one. Such a field tilts a slab's levels, and makes its energy depend on its thickness. So its figures are unreliable, and none is given as a value.", "The remaining notes are on the crystal's structure and ground state.", "Learned potentials relaxed some other structures of this formula and put them higher, and DFT didn't calculate them, so one may still be lower."], "on_the_method": {"known_error": "None applies, since it gives no value."}}, "run_times": {"this_property": ["The learned potential PET-OMat, screening and relaxations of candidate slabs, 3 runs (at most 128 atoms): from 92 s (1 face) to 8.1 min (13 faces) on 16 vCPUs, summing to 12 min.", "r²SCAN relaxation in a fixed cell, 6 runs (cell with vacuum): from 24 s (32 atoms, 16 k-points, 4 steps) to 2.6 min (48 atoms, 8 k-points, 4 steps) on 16 vCPUs, summing to 7.4 min.", "r²SCAN single point, 9 runs: from 5 s (16 atoms, 100 k-points) to 24 s (32 atoms, 20 k-points, cell with vacuum) on 4 vCPUs (AMD EPYC), summing to 1.9 min.", "r²SCAN single point, 9 runs: from 13 s (48 atoms, 15 k-points, cell with vacuum) to 6.1 min (80 atoms, 77 k-points, cell with vacuum) on 16 vCPUs, summing to 13 min.", "r²SCAN single point (160 atoms, 42 k-points, cell with vacuum): 13 min on 32 vCPUs (AMD EPYC).", "r²SCAN single point with band energies, 3 runs (cell with vacuum): from 41 s (48 atoms, 20 k-points, bands at 29 k-points) to 1.7 min (80 atoms, 15 k-points, bands at 22 k-points) on 16 vCPUs (AMD EPYC), summing to 3.1 min.", "r²SCAN single point with band energies, 2 runs (16 atoms, bands at 1 k-point): 4 s (54 k-points) and 9 s (36 k-points) on 4 vCPUs.", "HSE06 single point with band energies (16 atoms, 36 k-points, bands at 1 k-point): 28 s on 16 vCPUs (AMD EPYC).", "HSE06 single point, 3 runs (cell with vacuum): from 65 s (32 atoms, 6 k-points) to 2.9 min (48 atoms, 6 k-points) on 16 vCPUs (AMD EPYC), summing to 5.2 min.", "Together these used 18 vCPU-hours.", "These runs were for 5 cuts of its faces together."]}}